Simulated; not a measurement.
{"film": "amorphous In–Ga oxide (In:Ga = 1:1)", "defect": "one H in an oxygen vacancy", "series": "Single H atoms in oxygen vacancies in amorphous In–Ga oxide (In:Ga = 1:1), from site to site", "method": "Plane-wave PAW DFT in our DFT code, at the one k-point (¼, ¼, ¼) and at the film's own fixed lattice. r²SCAN found the structures, with the middle of a smooth cutoff at 330 eV in the searches and then at 540 eV. HSE06, DD-PBE0 and HISS are single points at those structures, at 510 eV. DD-PBE0 has 1/ε∞ = 0.275 of exact exchange, by the film's calculated ε∞, and HISS is a double range-separated hybrid. An even number of electrons was relaxed without spin, and then tested for a lower magnetic state in r²SCAN, but in the hybrids only at saddles with a narrow gap. \"HSE06, relaxed\" is no single point, but has each structure converged again in HSE06. At each charge DFT relaxed starting structures about the site, and for a full shell that stayed there a learned potential proposed more. The lowest form at the site was taken, which needn't be the lowest in the cell. Where hops were searched, it then settled, step by step, into any lower minimum that it reaches with its electrons kept, either over less than 0.2 eV or, if that minimum is no hop away, by a way no higher than its lowest hop. Values are for the settled form unless they say otherwise. Only forms with the H on metal were searched, and a hydroxyl beside trapped electrons may lie lower. Further electrons count as the defect's if a metal within 4.2 Å of the H has a good share of them, so their trap may be a new bond beside it. Some starts at −1 moved metals or an O by 1 to 3 Å to make room for one, and how fast such a form arises is unknown. The learned potential followed up only the first round of those starts, and only where that gave a new or lower form. A formation energy has the Fermi level at the conduction edge, counts O from ½O₂ and H from ½H₂ at rest, and has Kumagai and Oba's correction for a charge's images. A level (q/q′) is the Fermi level at which those charges tie. Levels are counted from the same method's conduction edge in the perfect cell, with its atoms at rest, so a negative one is in the gap and a positive one in the band. That edge is at Γ, from a 2×2×2 mesh. Electrons that spread over more than a quarter of the atoms are the band's, and give no value. Atoms' shares and charges, lengths and harmonic wavenumbers are r²SCAN's. A free energy adds the ideal gas and three modes for each atom that comes or goes, and no other change in the film's vibrations or edges. To see whether the glass itself had relaxed, each full shell's form was undone, with any missing O put back in the best of up to 25 holes. A form one hop away wasn't, and may include such a gain. It's the end of one of the lowest few hops, and others may end lower. In, Ga and Zn count as bonded to O within 2.65, 2.35 and 2.5 Å, and to H within 2.45, 2.2 and 2.25. A bond to O is broken or made if it passes that by 0.15 Å on both sides. Coordinates are in Å from the O, the vacant site, the H or the middle of two H.", "film's_making": "The film is modelled by 8 cubic, periodic and stoichiometric cells of 180 atoms, with no surface and no hydrogen of their own. A learned potential cooled each from a melt, at 10 K/ps from 1,900 to 700 K, at no pressure. r²SCAN relaxed the cells to zero pressure, though a cube keeps a shear stress of about 1 GPa, and aged them: it put a vacancy (neutral, and +2) or a proton at each O, or a hydride beside each metal atom, relaxed, undid that and relaxed again, and kept any form that was over 0.04 eV lower with no O–O or metal–metal bond. A wider search can still find lower ones. A sputtered or ALD film isn't made so, and its structure may differ.", "known_errors": "At 34 sites r²SCAN's search was repeated with twice the effort and another seed. Of their 60 forms, 49 kept their energy within 0.05 eV. Seven came out lower, by up to 0.4 eV (about 30% of r²SCAN's gap), and four higher, by up to 0.75. Forms in five compositions were relaxed again in cells eight times as large, in r²SCAN at the lower cutoff and with no new search. Some bare vacancies then gave their electrons to the band, and fell by 0.4 to 1.5 eV (30% of r²SCAN's gap or more), so the small cell can hold forms that a film wouldn't. They were all three neutral ones whose filled level lay within 0.3 eV of the conduction edge, three of 13 from there to 0.7, and seven of nine at +1 within 0.6, but none of 13 deeper forms. With electrons kept at the defect, 39 levels moved by 0.05 eV (root mean square; 4% of that gap), and 81 formation energies by 0.06, but 20 others, in which more than five atoms move over 0.5 Å, by 0.18 (15%). At the same structures, 16 r²SCAN levels differed in VASP by 0.04 eV, and 40 formation energies by 0.07 (root mean squares; 3 and 5% of the gap). From each method's conduction edge, 29 levels lay on average 0.57 eV higher in r²SCAN than in the RPA with G₀W₀'s edge, and 0.40 higher in HSE06 (19 and 14% of G₀W₀'s gap). DD-PBE0's and HISS's differed from the RPA's by 2 and 5% of it (root mean squares), though their gaps are 17% wider. Those tests were made before starts that rearrange the film were added at −1. With about twice the starts, that form's energy then stayed within 0.05 eV at 11 of 16 sites, fell at two, by up to 0.7 eV (about half of r²SCAN's gap), and rose at three, by up to 0.5. In cells eight times as large, 20 forms with two electrons trapped beside one H were relaxed again too. Five of the nine whose filled level lay over r²SCAN's conduction edge or within 0.3 eV of it gave them to the band, but none of 11 deeper ones. With their electrons kept, their levels moved by 0.05 eV (root mean square; 3% of r²SCAN's gap). ", "lab_check": "We found no measured thermodynamic level or formation energy of this defect in an amorphous film, so those and their trends with composition are unchecked. In crystalline ZnO, r²SCAN makes H on an O site a shallow donor, as is observed. Five of hydrogen's harmonic wavenumbers in crystalline ZnO and In₂O₃ were 5.3% from measured ones in r²SCAN (root mean square, with the stretches' anharmonicity taken out), which just misses our bar of 5%. This defect's two were 8% low and 5% high. HSE06's gap of amorphous InGaZnO₄ is 21% under measured ones, and DD-PBE0's and HISS's are 8 to 9% over.", "cell": {"atoms": "In36 Ga36 O108", "side_Å": 13.2, "film's_density_g/cm³": 6.02}, "site": "cell 3, site 149 (InGa3), an O that was chosen at random, apart from its cell's others", "that_O_in_the_perfect_film": {"its_metals_(and_how_many_O_each_has)": "Ga at 1.89 Å (5 O), Ga at 1.92 Å (4 O), In at 2.16 Å (6 O), Ga at 2.20 Å (5 O)", "Bader_charge_e": -1.34, "electron's_potential_energy_over_the_mean_at_O_eV": -0.31, "atoms_within_3.5_Å_xyz": "O 0.00 0.00 0.00; Ga 0.97 -0.87 1.37; Ga -1.59 1.03 0.28; In 0.39 1.38 -1.61; Ga -0.32 -1.84 -1.16; O -0.12 -0.65 -2.55; O 0.81 -2.53 0.18; O -1.78 1.32 -1.53; O -0.82 2.35 1.29; O -0.45 -1.67 2.26; O 1.22 0.69 2.49; O 1.82 2.32 -0.15; Ga 0.99 2.31 1.59; O -1.91 -2.31 -0.34; O 2.81 -0.88 0.88; O -2.98 0.16 1.07"}, "cell's_gap_eV": {"r²SCAN": 1.75, "HSE06": 2.8, "DD-PBE0": 3.75, "HISS": 3.79, "HSE06, relaxed": 2.83}, "calculated_static_permittivity_in_the_correction": 12.9, "charges": [{"charge": "+1", "starting_structures": "28", "hydrogen_is": "H on metal", "hydrogen": [{"nearest_O_Å": 2.628, "its_metals": "Ga at 1.68 Å (4 O), In at 1.92 Å (5 O)", "Bader_charge_e": -0.49}], "from_the_chosen_site_Å": 0.37, "film's_change": {"furthest_move": "Ga by 0.80 Å", "move_over_0.5_Å": "1 Ga", "bonds_made": "1 Ga–O"}, "atoms_within_3.5_Å_xyz": "H 0.00 0.00 0.00; Ga 0.64 -0.99 1.20; In 0.07 1.19 -1.51; O 0.88 0.51 2.43; O 0.49 -2.61 -0.01; O 1.53 2.17 -0.16; O -0.46 -0.84 -2.50; Ga -0.73 -2.23 -1.36; Ga 0.70 2.15 1.57; O -1.09 2.23 1.25; O -2.04 1.13 -1.53; O -0.82 -1.78 2.02; O 2.50 -1.04 0.82; Ga -2.39 1.53 0.20; O -2.28 -2.52 -0.44; O -3.31 0.09 0.94", "H's_wavenumbers_cm⁻¹": [1716, 828, 703], "formation_energy_eV": {"r²SCAN": 3.1, "HSE06": 3.09, "DD-PBE0": 3.5, "HISS": 3.62, "HSE06, relaxed": 3.14}, "of_which_the_images'_correction_in_r²SCAN_eV": 0.1, "to_add_for_a_free_energy_eV": {"for its O, against 0.2 bar of O₂": {"100 °C": -0.4}, "for its H, against 0.05 bar of H₂": {"100 °C": 0.32}, "note": "Those two gases can't be in equilibrium together. In H₂, water sets a far lower potential for O, which wasn't calculated."}}, {"charge": "0", "starting_structures": "11, of which 8 gave electrons to the conduction band", "hydrogen_is": "H on metal", "hydrogen": [{"nearest_O_Å": 2.584, "its_metals": "Ga at 1.69 Å (3 O), In at 2.05 Å (5 O)", "Bader_charge_e": -0.48}], "trapped_electrons": {"of_the_highest_filled_level": "Ga with 3 O has 30% (and gains 0.56 e), In with 5 O has 7% (and gains 0.11 e)", "closest_of_those_metals": "Ga–In at 3.17 Å, against 3.46 in the perfect film"}, "from_the_chosen_site_Å": 0.13, "film's_change": {"furthest_move": "O by 1.62 Å", "move_over_0.5_Å": "2 O, 2 Ga and 2 In", "bonds_broken": "2 In–O and 3 Ga–O", "bonds_made": "3 In–O and 3 Ga–O"}, "trapped_electrons'_Kohn–Sham_level_eV": {"r²SCAN": -0.36, "HSE06": -0.89, "DD-PBE0": -1.75, "HISS": -1.52, "HSE06, relaxed": -0.94}, "formation_energy_eV": {"r²SCAN": 5.88, "HSE06": 5.88, "DD-PBE0": 5.95, "HISS": 6.42, "HSE06, relaxed": 5.87}}, {"charge": "−1", "starting_structures": "112, of which 74 gave electrons to the conduction band, 8 trapped their charge elsewhere in the film and 7 went to another place or bonding", "hydrogen_is": "H on metal", "hydrogen": [{"nearest_O_Å": 2.576, "its_metals": "Ga at 1.66 Å (4 O), In at 1.93 Å (5 O)", "Bader_charge_e": -0.49}], "trapped_electrons": {"of_the_highest_filled_level": "Ga with 3 O has 16% (and gains 0.45 e), In with 5 O has 15% (and gains 0.49 e)", "closest_of_those_metals": "Ga–In at 2.53 Å, against 3.11 in the perfect film"}, "from_the_chosen_site_Å": 0.37, "film's_change": {"furthest_move": "O by 0.75 Å", "move_over_0.5_Å": "2 O and 1 Ga", "bonds_broken": "2 In–O", "bonds_made": "3 In–O"}, "atoms_within_3.5_Å_xyz": "H 0.00 0.00 0.00; Ga 0.63 -0.94 1.22; In -0.07 1.25 -1.47; O 0.48 -2.53 -0.03; O 0.77 0.60 2.42; O 1.41 2.27 -0.17; Ga -0.70 -2.24 -1.43; O -2.13 0.90 -1.50; O -0.44 -0.87 -2.59; Ga 0.53 2.23 1.56; O -1.25 2.26 1.06; O 2.49 -0.98 0.84; Ga -2.58 1.18 0.29; O -0.61 -1.86 2.24; O -2.85 -0.46 1.07", "H's_wavenumbers_cm⁻¹": [1747, 837, 673], "trapped_electrons'_Kohn–Sham_level_eV": {"r²SCAN": 0.22, "HSE06": -0.18, "DD-PBE0": -0.96, "HISS": -0.55, "HSE06, relaxed": -0.44}, "formation_energy_eV": {"r²SCAN": 5.01, "HSE06": 4.83, "DD-PBE0": 4.53, "HISS": 5.04, "HSE06, relaxed": 4.77}, "of_which_the_images'_correction_in_r²SCAN_eV": 0.09, "to_add_for_a_free_energy_eV": {"for its O, against 0.2 bar of O₂": {"100 °C": -0.4}, "for its H, against 0.05 bar of H₂": {"100 °C": 0.32}, "note": "Those two gases can't be in equilibrium together. In H₂, water sets a far lower potential for O, which wasn't calculated."}}], "level_(+1/−1)_from_the_conduction_edge_eV": {"r²SCAN": 0.96, "HSE06": 0.87, "DD-PBE0": 0.51, "HISS": 0.71, "HSE06, relaxed": 0.81}, "stable_charge_at_the_conduction_edge,_before_any_hop": {"r²SCAN": "+1", "HSE06": "+1", "DD-PBE0": "+1", "HISS": "+1", "HSE06, relaxed": "+1"}, "those_methods_agree_on_it": true, "formation_energy_of_this_site's_vacancy_with_no_H,_before_any_settling_elsewhere,_by_charge_eV": {"+2": {"r²SCAN": 3.03, "HSE06": 3.09, "DD-PBE0": 3.92, "HISS": 4.06, "HSE06, relaxed": 3.17}, "0": {"r²SCAN": 3.59, "HSE06": 3.31, "DD-PBE0": 3.36, "HISS": 3.66, "HSE06, relaxed": 3.33}}, "energy_of_filling_it_from_H₂,_for_each_H,_with_electrons_at_the_conduction_edge_eV": {"from charge 0 to +1": {"r²SCAN": -0.49, "HSE06": -0.22, "DD-PBE0": 0.14, "HISS": -0.04, "HSE06, relaxed": -0.19}, "from charge +2 to +1": {"r²SCAN": 0.06, "HSE06": -0.01, "DD-PBE0": -0.42, "HISS": -0.44, "HSE06, relaxed": -0.04}}, "notes": ["At charge 0, in r²SCAN, the highest filled level lies over the conduction edge or within 0.6 eV of it, so in a larger cell the band may take its electrons.", "At charge 0, the form given is a separate and much higher structure, and not the lowest charge's form with one electron fewer, so no level is taken from it.", "At charge −1, in r²SCAN and HSE06, the highest filled level lies over the conduction edge or within 0.3 eV of it, so in a larger cell the band may take its electrons."], "note_on_the_runs": "A run of rough relaxations has up to four, with the time of all and the steps of the longest.", "run_times": ["rough r²SCAN relaxations of a search, in our DFT code, 15 runs (180 atoms): 62 to 503 s each on 8 vCPUs (AMD EPYC).", "relaxations with a learned potential, and not DFT (180 atoms): 7 s on one shared H100.", "rough r²SCAN relaxations of a search, in our DFT code, 45 runs (180 atoms): 102 to 3,719 s each on 4 vCPUs (AMD EPYC, AMD EPYC 9755, Intel Xeon).", "r²SCAN relaxation and single point, in our DFT code, 4 runs (180 atoms): 295 to 872 s each on 8 vCPUs (AMD EPYC, AMD EPYC 9755, Intel Xeon).", "single points in HSE06, DD-PBE0, HISS, with the search for lower states, in our DFT code, 3 runs (180 atoms): 54 to 143 s each on one H100.", "HSE06 relaxation and single point, in our DFT code, 3 runs (180 atoms): 25 to 66 s each on one H100.", "single points in HSE06, DD-PBE0, HISS, with the search for lower states, in our DFT code, 2 runs (180 atoms): 44 s each on one H200.", "HSE06 relaxation and single point, in our DFT code, 2 runs (180 atoms): 23 to 27 s each on one H200.", "r²SCAN force constants by finite differences, in our DFT code, 3 runs (180 atoms): 281 to 360 s each on 8 vCPUs (AMD EPYC, AMD EPYC 9755).", "the molecule O₂ in each method, in our DFT code (2 atoms): 256 s on 8 vCPUs (AMD EPYC).", "the molecule H₂ in each method, in our DFT code (2 atoms): 149 s on 8 vCPUs (AMD EPYC).", "r²SCAN relaxation and single point, in our DFT code (180 atoms): 14 s on one H200.", "single points in r²SCAN, HSE06, DD-PBE0, HISS, with the search for lower states, in our DFT code (180 atoms): 140 s on one H200.", "single points in HSE06, with the search for lower states, in our DFT code (180 atoms): 39 s on one H200."]}